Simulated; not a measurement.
{"formula": "Ti5Pd5Cu2", "space_group": "C2/m", "property": "orbital make-up of the electronic states", "method": {"name": "r²SCAN, with Löwdin's projections of the states", "program": "our DFT code", "known_error": "In our tests on 61 crystals, our DFT code and VASP agreed within 0.05 eV on a centre and 1 point on a share nine times in ten, but another choice of orbitals often changes a share by 10 to 60% of itself, and typically moves a centre by 0.1 eV, or by 0.3 for an early metal's d and 0.7 for a metal's p."}, "notes": ["Our DFT code projects the states on free atoms' orbitals, made orthogonal by Löwdin's method, and our own script averages over energy, so counts and shares are approximate.", "A shell's centre is the mean energy of the middle 80% of its filled states, over all its element's atoms, and its marks are the means around their 10% and 90% points. Its count includes its share of the bonds, so a formally empty shell has one too.", "Energies are from the Fermi level, and states are counted down to −12 eV, or −17 for Ti 3d. A shell may have gaps between its marks, so its centre is a mean and needn't be a level. Weight in a distant band can pull a mark far out, and the centre too.", "Densities of states are of both spins, and are converged to about 5%, except beside narrow peaks and in dips. Those at the Fermi level are averaged over about 0.1 eV, so beside a steep edge they take in its tail.", "The rest of the states lies in shells that aren't named, such as most elements' outer s, or in no orbital, as between the atoms. Most metals' empty p shells aren't projected on, so their neighbours' counts and shares take in part of that weight."], "values": {"filled_shells": {"Ti 3d": {"electrons_per_atom": 2.8, "centre_eV": -1.91, "lower_mark_eV": -4.8, "upper_mark_eV": -0.3}, "Pd 4d": {"electrons_per_atom": 9.2, "centre_eV": -3.89, "lower_mark_eV": -5.2, "upper_mark_eV": -2.1}, "Cu 3d": {"electrons_per_atom": 9.7, "centre_eV": -3.0, "lower_mark_eV": -4.5, "upper_mark_eV": -2.1}}, "states_at_the_fermi_level_per_eV_per_atom": 0.58, "mean_states_per_eV_per_atom_in_ranges_from_the_fermi_level": {"−1.5 to 0 eV": 0.71, "−0.3 to 0 eV": 0.66, "0 to 0.3 eV": 0.66, "0 to 1.5 eV": 1.02}, "shares_at_the_fermi_level_percent": {"Ti 3d": 63, "Pd 4d": 13, "Cu 3d": 3, "the rest": 21}, "states_at_the_fermi_level_per_eV_per_atom_of_its_element": {"Ti 3d": 0.87, "Pd 4d": 0.18, "Cu 3d": 0.11}}, "structure": {"cell": {"a": 12.754, "b": 3.274, "c": 9.258, "beta": 112.56}, "sites": [["Ti", "2a", 0, 0, 0], ["Ti", "4i", 0.1598, 0, 0.4938], ["Ti", "4i", 0.2558, 0, 0.2359], ["Pd", "2d", 0, 0.5, 0.5], ["Pd", "4i", 0.3474, 0, 0.0174], ["Pd", "4i", 0.4086, 0, 0.749], ["Cu", "4i", 0.0762, 0, 0.7399]], "relaxed_in": "r²SCAN", "starting_structure": "a calculated one from the Alexandria database"}, "ground_state": {"method": "r²SCAN", "program": "our DFT code", "energy_above_hull_meV_per_atom": 61, "magnetic_order": "none"}, "notes_on_the_results": {"notes": ["Within 1.5 eV of the Fermi level the density of states, per eV and atom and averaged over about 0.1 eV, is highest (1.34) at +0.65 eV. Within 1.5 eV of the Fermi level it is lowest (0.49) at −1.40 eV."]}, "run_times": {"this_property": ["Our DFT code, r²SCAN single point with density of states (12 atoms, 12×12×12 k-mesh, 21×21×21 k-mesh for the density of states): 8.5 min on 16 vCPUs (Intel Xeon)."]}}